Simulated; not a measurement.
{"formula": "Ag2WO4", "space_group": "Fd-3m", "property": "a calculation that gave no result", "of": "the paramagnet's gap, local moments and mass enhancement, from its d electrons' repulsion", "method": {"name": "DFT+DMFT, starting from the crystal as relaxed in r²SCAN", "program": "Quantum ESPRESSO 7.5", "settings": {"double_counting": "following", "kelvin": 600, "anion_u": true}, "in_general": "Dynamical mean-field theory solves open d shells' density–density repulsion by quantum Monte Carlo, without magnetic order, spin–orbit coupling or correlations between atoms. It starts from DFT, with a fixed U lowering anions' p levels. U is from linear response (±0.5 eV), and J 70% of the atom's. Gaps are mostly within 1 eV of measurement (Fe₂O₃'s is nearly doubled), γ within about threefold. Some Mott insulators stay metallic. Its bands are r²SCAN's, or PBEsol's if that loop fails, lets a d count run away or loses a high spin. In our tests its gaps on r²SCAN's and PBEsol's bands differed by up to about 0.8 eV, either way. On r²SCAN's its γ was lower in 9 of 10 metals, typically by 15%, and so further below measurement in 8. On r²SCAN's bands over a third of the high-spin oxides of Mn, Fe and Co didn't settle, and so got no values. On PBEsol's, the fluoride MnF₂'s gap is 2 to 4 eV too narrow. Quantum ESPRESSO gives the bands and U. TRIQS gives the orbitals and lattice sums, and w2dynamics the Monte Carlo, which TRIQS repeats. Our own scripts run the loop, fit the self-energy, and derive gaps, masses and γ."}, "notes": ["Its times may leave out other runs that it had begun."], "structure": {"origin_choice": 2, "cell": {"a": 9.345}, "sites": [["Ag", "16c", 0, 0, 0], ["W", "8b", 0.375, 0.375, 0.375], ["O", "32e", 0.2646, 0.2646, 0.2646]], "relaxed_in": "r²SCAN", "starting_structure": "a calculated one from the Open Quantum Materials Database"}, "notes_on_the_results": {"notes": ["In PBEsol without spin, the d shell of Ag has under 0.25 states in the nearest 1.5 eV of the filled bands or of the empty ones. That is this method's cut-off, so it finds no open shell to correlate."]}, "run_times": {"this_calculation": ["Quantum ESPRESSO, PBEsol ground state with its orbital projections (14 atoms): 17 s on 16 vCPUs (Intel Xeon)."]}}